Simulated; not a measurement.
{"formula": "KSbS3", "space_group": "P2_1", "property": "effective masses", "method": {"name": "r²SCAN+rVV10 without spin–orbit coupling or phonons, as the bare bands' conductivity masses, averaged over each edge's carriers at 300 K", "program": "The DFT code and BoltzTraP2 26.3.1", "known_error": "In our tests against HSE06 with spin–orbit coupling, r²SCAN's mean masses were 8% off for the electrons of 12 semiconductors and 13% off for the holes of nine, which were mostly too light."}, "notes": ["A carrier's mass is the harmonic mean over directions.", "The distance to the next band is the least at one k-point, among the states within 0.1 eV of the edge.", "Spin–orbit coupling on its heavy atoms can change the masses markedly.", "Coordinates of k are in the reciprocal axes of the conventional cell.", "The remaining notes are on the crystal's structure and ground state.", "The gap in r²SCAN+rVV10 is typically 20 to 30% too narrow, by our tests."], "structure": {"cell": {"a": 4.916, "b": 7.033, "c": 8.123, "beta": 91.78}, "sites": [["K", "2a", 0.1775, 0, 0.2321], ["Sb", "2a", 0.2274, 0.9608, 0.7752], ["S", "2a", 0.1136, 0.6081, 0.4274], ["S", "2a", 0.361, 0.2381, 0.9113], ["S", "2a", 0.4093, 0.4014, 0.4361]], "relaxed_in": "r²SCAN+rVV10", "starting_structure": "a calculated one from the Alexandria database"}, "values": {"electron_mass_mₑ": 0.74, "electron_masses_by_direction_mₑ": {"at 21° from a": 0.46, "along b": 1.1, "at 9° from [101]": 1.1}, "electron_density_of_states_mass_mₑ": 1.3, "effective_density_of_conduction_states_at_300_K_per_cm3": 3.8e+19, "conduction_bottom_at": "zone-boundary point k = (0.5, 0, 0)", "distance_to_the_next_conduction_band_eV": 0.14, "hole_mass_mₑ": 1.0, "hole_masses_by_direction_mₑ": {"at 29° from [101]": 0.47, "along b": 1.8, "along [10−1]": 3.7}, "hole_density_of_states_mass_mₑ": 1.3, "effective_density_of_valence_states_at_300_K_per_cm3": 3.9e+19, "valence_top_at": "zone-boundary point k = (0.5, 0, 0)", "distance_to_the_next_valence_band_eV": 0.24}, "ground_state": {"method": "r²SCAN+rVV10", "program": "dft", "energy_above_hull_meV_per_atom": 55, "magnetic_order": "none"}, "run_times": {"this_property": ["r²SCAN+rVV10 single point with band energies, 6 runs (10 atoms, 40 k-points): from 6 s (bands at 174 k-points) to 22 s (bands at 320 k-points) on 16 vCPUs, summing to 80 s.", "r²SCAN+rVV10 single point with band energies (10 atoms, 40 k-points, bands at 1 k-point): 10 s on 4 vCPUs (Intel Xeon).", "BoltzTraP2, band interpolation and Boltzmann transport (10 atoms, 4 bands, 739 irreducible k-points): 23 s on 4 vCPUs (AMD EPYC).", "Together these used 24 vCPU-minutes."]}}